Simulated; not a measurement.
{"formula": "CrGe", "space_group": "Amm2", "property": "magnetic ground state among collinear orders", "method": {"name": "r²SCAN", "program": "dft", "known_error": "On metals of V to Ni other than oxides and halides in our tests, it told rightly whether a magnet has a net moment or is an antiferromagnet in 82 of 96, made strong magnets' net moments 14% too large on average, and gave moments to 13 of 22 that have no magnetic order. Its competing phases and elements may have used any of our builds. Put on one zero, their energies agreed within 0.13 meV per atom in nine of ten, but about one magnetic run in fifty ended in another state."}, "notes": ["The moments are spins alone, and a site's is that within a sphere whose radius is about 0.4 of its atom's shortest bond.", "A label such as Cr1 counts that element's sites, in the structure's order.", "r²SCAN puts the magnetic metals Cr, Fe and Co too low in energy beside many of their compounds, so one that has been made can seem unstable, most of all where that element is among its competing phases.", "Plain r²SCAN's moments in the antiferromagnetic metals that we tested were about right where the measured ones are large, but 1 to 2 μB too high where those are about 2 μB or less. Plain r²SCAN also gives moments, small or large, to many metals that have no magnetic order."], "caution": "Some of these results are doubtful; see the notes after them.", "values": {"magnetic_order": "antiferromagnetic", "kind_of_order_is_decided_in_this_method": false, "net_moment_μB_per_formula_unit": 0.0, "site_moments_μB": {"Cr1": [2.46, -2.46], "Cr2": [2.41, -2.41], "Ge1": [0.1, -0.1], "Ge2": [0.05, -0.05]}, "list_of_orders": [{"order": "the ground state's order (spins opposed in 2/3 of the Cr–Cr pairs at 2.60 Å, none at 4.16 Å and 1/3 at 4.50 Å)", "energy_meV_per_magnetic_atom": -216}, {"order": "spins opposed in 2/3 of the Cr–Cr pairs at 2.60 Å, none at 4.16 Å and 2/3 at 4.50 Å", "energy_meV_per_magnetic_atom": -207}, {"order": "spins opposed in 2/3 of the Cr–Cr pairs at 2.60 Å, all at 4.16 Å and 1/3 at 4.50 Å", "energy_meV_per_magnetic_atom": -123}, {"order": "spins opposed in 2/3 of the Cr–Cr pairs at 2.60 Å, all at 4.16 Å and 2/3 at 4.50 Å", "energy_meV_per_magnetic_atom": -118}, {"order": "parallel spins (1.5 μB on Cr)", "energy_meV_per_magnetic_atom": 0}]}, "structure": {"cell": {"a": 4.158, "b": 9.142, "c": 5.114}, "sites": [["Cr", "2a", 0, 0, 0], ["Cr", "4d", 0, 0.2426, 0.217], ["Ge", "2a", 0, 0, 0.5029], ["Ge", "4e", 0.5, 0.1634, 0.9613]], "relaxed_in": "r²SCAN", "starting_structure": "a calculated one from the Alexandria database"}, "ground_state": {"method": "r²SCAN", "program": "dft", "energy_above_hull_meV_per_atom": 57}, "notes_on_the_results": {"notes": ["By their coarse meshes of k-points, the list's energies can be several meV off.", "The crystal's relaxation began in space group P6/mmm with 6 atoms in the primitive cell, and didn't keep that symmetry.", "The magnetic order is undecided, since the lowest states are too close to rank with confidence. One of them has a net moment of 0.8 μB per formula unit, and the values are for another. Spins are opposed in all of the Cr1–Cr2 pairs at 2.48 Å and in all of the Cr2–Cr2 pairs at 2.56 Å. The spins form (001) layers 1.1 to 1.4 Å apart, two up and two down. In the usual hexagonal axes of the undistorted crystal, they are (110) layers.", "This is the lowest state found from 21 collinear starts. The list's distances and energies, per Cr, are from rougher runs with fewer k-points, on one structure from earlier in the search, far from the final one. With the two compared states relaxed and with the full k-points, this state lies 179 meV per Cr below the state without moments. The list leaves out further states, from +6.0 up.", "By our own fit to the orders' energies, the Cr–Cr pairs at 2.60 Å favour opposed spins, yet this order has 1/3 of them parallel. So a non-collinear order, which this search leaves out, is likely to be lower."]}}